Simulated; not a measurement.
{"formula": "MgHfAgAu", "space_group": "F-43m", "property": "relaxed structure and formation energy", "method": {"name": "r²SCAN", "program": "our DFT code", "known_error": "On alloys and other crystals with few anions or none in our tests, it missed measured formation enthalpies by 0.05 eV per atom and volumes by 1.5% on average. Its competing phases and elements may have used any of our builds. Put on one zero, their energies agreed within 0.13 meV per atom in nine of ten, but about one magnetic run in fifty ended in another state."}, "notes": ["A learned potential took the relaxation's first steps, and DFT finished it. No distortion of lower symmetry was looked for, except any that an order of spins or orbitals brings, so the crystal may be unstable against one.", "The values with spin–orbit coupling rest on a further run, with no atom moved. All the others leave it out. In our tests on six compounds, our DFT code and VASP differed by 0.01 eV per atom on average in the coupling's effect on the formation energy.", "The hull is built from a list of measured and predicted phases of these elements, in the same method. Most of those were relaxed by a learned potential and then loosely by DFT, which in a few left the potential's cell as it was.", "In our tests the cohesive energies of 22 transition metals missed by 0.4 eV per atom on average, and a compound carries its elements' errors in proportion.", "The states at the Fermi level are averaged over about 0.1 eV.", "Our list of phases has no other structure of this formula, so none was compared."], "values": {"formation_energy_eV_per_atom": -0.351, "energy_above_hull_meV_per_atom": 47, "cohesive_energy_eV_per_atom": 3.94, "band_gap_eV": 0.0, "states_at_fermi_level_per_eV_per_atom": 0.43, "unenhanced_sommerfeld_coefficient_mJ_per_K2_per_mol_of_atoms": 1.01, "density_g_per_cm3": 11.46, "volume_Å3_per_atom": 18.39, "magnetic_order": "none", "formation_energy_with_spin_orbit_eV_per_atom": -0.37, "band_gap_with_spin_orbit_eV": 0.0, "states_at_fermi_level_with_spin_orbit_per_eV_per_atom": 0.44, "dimensions_of_bonding": 3, "is_polar": false, "nearest_neighbours_Å": {"Hf–Ag": 2.88, "Hf–Au": 2.88, "Mg–Ag": 2.88}, "neighbours": {"Mg": "4 Ag at 2.88 Å, 4 Au at 2.88 Å and 6 Hf at 3.33 Å", "Hf": "4 Ag at 2.88 Å, 4 Au at 2.88 Å and 6 Mg at 3.33 Å", "Ag": "4 Hf at 2.88 Å, 4 Mg at 2.88 Å and 6 Au at 3.33 Å", "Au": "4 Hf at 2.88 Å, 4 Mg at 2.88 Å and 6 Ag at 3.33 Å"}, "lowest_mixture_of_other_formulas": [{"formula": "MgAg", "space_group": "Pm-3m", "share_of_atoms": 0.5, "formation_energy_eV_per_atom": -0.211, "structure_is_from": "the Materials Project"}, {"formula": "HfAu", "space_group": "P4/nmm", "share_of_atoms": 0.5, "formation_energy_eV_per_atom": -0.584, "structure_is_from": "the Materials Project"}], "energy_above_that_mixture_meV_per_atom": 47}, "structure": {"cell": {"a": 6.651}, "sites": [["Mg", "4a", 0, 0, 0], ["Hf", "4b", 0.5, 0.5, 0.5], ["Ag", "4c", 0.25, 0.25, 0.25], ["Au", "4d", 0.75, 0.75, 0.75]], "relaxed_in": "r²SCAN", "before_relaxation": {"source": "a calculated one from the Alexandria database", "space_group": "F-43m", "cell": {"a": 6.696}, "sites": [["Mg", "4a", 0, 0, 0], ["Hf", "4b", 0.5, 0.5, 0.5], ["Ag", "4c", 0.25, 0.25, 0.25], ["Au", "4d", 0.75, 0.75, 0.75]]}}, "notes_on_the_results": {"notes": ["The formation energy is relative to hcp Mg, hcp Hf, fcc Ag and fcc Au.", "No lower state came from starting with parallel or opposed spins."]}, "run_times": {"relaxation_and_ground_state": ["The learned potential PET-MAD, first guess at the structure, which DFT may not use (4 atoms): 11 s on 4 vCPUs (AMD EPYC).", "Our DFT code, r²SCAN single point, 8 runs: from 6 s (4 atoms, 432 k-points, light settings) to 23 s (8 atoms, 256 k-points, spin-polarised, light settings) on 4 vCPUs (AMD EPYC), summing to 88 s.", "Our DFT code, r²SCAN relaxation, 2 runs (4 atoms, 4 steps): 8 s (8×8×8 k-mesh) and 21 s (14×14×14 k-mesh) on 4 vCPUs (AMD EPYC).", "Our DFT code, r²SCAN single point with band energies (4 atoms, 9×9×9 k-mesh, bands at 108 k-points): 12 s on 4 vCPUs (AMD EPYC).", "Our DFT code, r²SCAN single point with density of states (4 atoms, 12×12×12 k-mesh): 19 s on 4 vCPUs (AMD EPYC).", "Our DFT code, r²SCAN+SOC single point with density of states (4 atoms, 12×12×12 k-mesh): 10 s on 16 vCPUs (AMD EPYC).", "Together these used 13 vCPU-minutes."]}}